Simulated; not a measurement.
{"formula": "Ag2GeTe2Se", "space_group": "Cmc2_1", "property": "effective masses", "method": {"name": "r²SCAN+rVV10 without spin–orbit coupling or phonons, as the bare bands' conductivity masses, averaged over each edge's carriers at 300 K", "program": "The DFT code and BoltzTraP2 26.3.1"}, "notes": ["A carrier's mass is the harmonic mean over directions.", "The distance to the next band is the least at one k-point, among the states within 0.1 eV of the edge.", "Spin–orbit coupling on its heavy atoms can change the masses markedly.", "Coordinates of k are in the reciprocal axes of the conventional cell.", "The remaining notes are on the crystal's structure and ground state.", "The ground state's two gaps alone don't show whether spin–orbit coupling has inverted the bands.", "r²SCAN+rVV10 puts Cu's and Ag's filled d levels too high, so such a compound's gap is typically 0.6 to 1.1 eV too narrow, and can close."], "caution": "Some of these results are doubtful; see the notes after them.", "structure": {"cell": {"a": 13.163, "b": 7.478, "c": 7.023}, "sites": [["Ag", "8b", 0.1513, 0.165, 0], ["Ge", "4a", 0, 0.3503, 0.4902], ["Te", "8b", 0.1616, 0.1884, 0.3897], ["Se", "4a", 0, 0.3504, 0.851]], "relaxed_in": "r²SCAN+rVV10", "starting_structure": "a calculated one from the Alexandria database"}, "values": {"electron_mass_mₑ": 0.092, "electron_masses_by_direction_mₑ": {"along c": 0.059, "along a": 0.12, "along b": 0.13}, "electron_density_of_states_mass_mₑ": 0.087, "effective_density_of_conduction_states_at_300_K_per_cm3": 6.4e+17, "conduction_bottom_at": "Γ", "distance_to_the_next_conduction_band_eV": 0.67, "hole_mass_mₑ": 0.81, "hole_masses_by_direction_mₑ": {"along a": 0.54, "along c": 0.94, "along b": 1.3}, "hole_density_of_states_mass_mₑ": 1.2, "effective_density_of_valence_states_at_300_K_per_cm3": 3.5e+19, "valence_top_at": "near k = (1, 0.22, 0)", "distance_to_the_next_valence_band_eV": 0.15}, "ground_state": {"method": "r²SCAN+rVV10", "program": "dft", "energy_above_hull_meV_per_atom": 44, "magnetic_order": "none"}, "notes_on_the_results": {"notes": ["The gap of these bands, 0.18 eV, is well under HSE06's with spin–orbit coupling, 0.53, so a light band's mass is probably too light."], "on_the_method": {"known_error": "These bands' gap is far from HSE06's, which our tests don't cover, and a light band's mass can then be off by a factor of two or more."}}, "run_times": {"this_property": ["r²SCAN+rVV10 single point with band energies, 6 runs (12 atoms, 72 k-points): from 10 s (bands at 36 k-points) to 38 s (bands at 320 k-points) on 16 vCPUs (AMD EPYC), summing to 2.7 min.", "r²SCAN+rVV10 single point with band energies (12 atoms, 72 k-points, bands at 1 k-point): 19 s on 4 vCPUs (AMD EPYC).", "BoltzTraP2, band interpolation and Boltzmann transport (12 atoms, 4 bands, 565 irreducible k-points): 10 s on 4 vCPUs (Intel Xeon).", "Together these used 45 vCPU-minutes."]}}